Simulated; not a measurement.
{"formula": "Ni2I3Cl", "space_group": "C2/m", "property": "orbital make-up of the electronic states", "method": {"name": "r²SCAN+U+rVV10 (U = 2.4 eV on Ni), with Löwdin's projections of the states", "program": "our DFT code", "known_error": "In our tests on eleven compounds of Cr to Ni, VASP's U, which acts on other orbitals than our DFT code's, gave the d states 1 to 9 points more of the valence edge, in one made the lowest empty state another band's, and moved the d states' centre up by up to 0.4 eV and the anion's p down by up to 0.6 in the five where those were compared, while another choice of orbitals often changes a share by 10 to 60% of itself."}, "notes": ["Our DFT code projects the states on free atoms' orbitals, made orthogonal by Löwdin's method, and our own script averages over energy, so counts and shares are approximate.", "A shell's centre is the mean energy of the middle 80% of its filled states, over all its element's atoms, and its marks are the means around their 10% and 90% points. Its count includes its share of the bonds, so a formally empty shell has one too.", "Energies are from the valence-band top, and states are counted down to −12 eV, or −17 for I 5p and Cl 3p. A shell may have gaps between its marks, so its centre is a mean and needn't be a level. Weight in a distant band can pull a mark far out, and the centre too.", "The U lowers the filled states of the shell that it acts on and raises the empty ones, so these figures depend on its size.", "The shares of the highest filled and the lowest empty state are means over any states that are degenerate with them. Those within 0.3 eV can differ, since a flatter band nearby can outweigh that state.", "The rest of the states lies in shells that aren't named, such as most elements' outer s, or in no orbital, as between the atoms. Most metals' empty p shells aren't projected on, so their neighbours' counts and shares take in part of that weight.", "These states are calculated without spin–orbit coupling, which would split I 5p.", "The remaining notes are on the crystal's structure and ground state.", "In our tests on five chlorides and bromides, the gap in r²SCAN with a U was up to 1.5 eV too narrow.", "r²SCAN+U+rVV10 can choose the wrong magnetic order, or give one to a crystal that really has none."], "structure": {"cell": {"a": 17.169, "b": 3.856, "c": 13.145, "beta": 128.29}, "sites": [["Ni", "4i", 0.2411, 0, 0.1209], ["Ni", "4i", 0.2572, 0, 0.6348], ["I", "4i", 0.1213, 0, 0.1887], ["I", "4i", 0.3648, 0, 0.5398], ["I", "4i", 0.3696, 0, 0.0671], ["Cl", "4i", 0.1698, 0, 0.7265]], "relaxed_in": "r²SCAN+U+rVV10 (U = 2.4 eV on Ni)", "starting_structure": "a calculated one from the Alexandria database"}, "values": {"filled_shells": {"Ni 3d": {"electrons_per_atom": 8.4, "centre_eV": -4.02, "lower_mark_eV": -5.7, "upper_mark_eV": -2.3}, "I 5p": {"electrons_per_atom": 5.4, "centre_eV": -2.31, "lower_mark_eV": -4.7, "upper_mark_eV": -0.7}, "Cl 3p": {"electrons_per_atom": 5.6, "centre_eV": -3.46, "lower_mark_eV": -5.3, "upper_mark_eV": -1.6}}, "shares_within_0.3_eV_of_the_valence_band_top_percent": {"I 5p": 91, "Ni 3d": 7, "Cl 3p": 1, "the rest": 1}, "shares_within_0.3_eV_of_the_conduction_band_bottom_percent": {"Ni 3d": 76, "I 5p": 18, "Cl 3p": 3, "the rest": 3}, "shares_of_the_highest_filled_state_percent": {"I 5p": 93, "Ni 3d": 7}, "shares_of_the_lowest_empty_state_percent": {"Ni 3d": 79, "I 5p": 16, "Cl 3p": 1, "the rest": 4}}, "ground_state": {"method": "r²SCAN+U+rVV10", "program": "our DFT code", "energy_above_hull_meV_per_atom": 31, "magnetic_order": "antiferromagnetic"}, "run_times": {"this_property": ["Our DFT code, r²SCAN+U+rVV10 single point with density of states (24 atoms, 63 k-points, 375-point k-mesh for the density of states, spin-polarised): 4.7 min on 16 vCPUs (Intel Xeon)."]}}